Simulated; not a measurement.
{"formula": "Li4MnTiO6", "space_group": "C2", "property": "Bader charges", "method": {"name": "r²SCAN+U (U = 1.7 eV on Mn and 1.4 eV on Ti), with Bader's analysis of the density", "program": "our DFT code", "known_error": "In our tests on over 100 crystals, our DFT code's and VASP's mean charges of an element differed by 0.01 e in the median, and by about 0.3 e at most, in perchlorates, where our DFT code's match a calculation with all the electrons."}, "notes": ["A Bader charge is not an oxidation state: in a salt it's usually smaller, and in an alloy it also counts how the atoms share the space.", "Our own script averages the atoms' charges, and gives any maximum of the density on a bond between two like atoms of a non-metal or metalloid to those atoms.", "The remaining notes are on the crystal's structure and ground state.", "In our tests on oxides, the gap in r²SCAN with a U missed measured ones by 0.5 eV on average, and was about as often too wide as too narrow.", "r²SCAN+U can choose the wrong magnetic order, or give one to a crystal that really has none."], "caution": "The crystal's structure or ground state is in some doubt; see the notes after the results.", "values": {"mean_charges_e": {"Li": 0.9, "Mn": 1.97, "Ti": 2.35, "O": -1.32}, "mean_basin_volumes_Å3": {"Li": 2.9, "Mn": 6.5, "Ti": 6.6, "O": 13.0}}, "structure": {"cell": {"a": 4.992, "b": 8.638, "c": 5.04, "beta": 109.43}, "sites": [["Li", "2a", 0, 0, 0], ["Li", "2a", 0, 0.321, 0], ["Li", "2a", 0, 0.6464, 0], ["Li", "2b", 0, 0.1584, 0.5], ["Mn", "2b", 0, 0.4907, 0.5], ["Ti", "2b", 0, 0.825, 0.5], ["O", "4c", 0.2193, 0.6544, 0.7297], ["O", "4c", 0.2405, 0.4815, 0.2749], ["O", "4c", 0.2483, 0.3387, 0.7261]], "relaxed_in": "r²SCAN+U (U = 1.7 eV on Mn and 1.4 eV on Ti)", "starting_structure": "a calculated one from the Open Quantum Materials Database"}, "ground_state": {"method": "r²SCAN+U", "program": "our DFT code", "energy_above_hull_meV_per_atom": 6, "magnetic_order": "ferromagnetic", "kind_of_order_is_decided_in_this_method": false}, "notes_on_the_results": {"notes": ["The remaining notes are on the crystal's structure and ground state.", "The magnetic order is undecided, since the lowest states are too close to rank with confidence.", "The gap depends on the order: in r²SCAN+U and on the same k-points, another state, with opposed spins and no net moment, has a gap that is 0.23 eV wider."]}, "run_times": {"this_property": ["Our DFT code, r²SCAN+U single point with Bader charges (12 atoms, 8×8×8 k-mesh, spin-polarised): 48 s on 16 vCPUs (Intel Xeon)."]}}